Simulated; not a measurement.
{"formula": "Pd", "space_group": "Fm-3m", "property": "relaxed structure and ground state", "method": {"name": "r²SCANh", "program": "dft", "in_general": "The crystal is relaxed with density functional theory in a plane-wave PAW code, using r²SCANh, a hybrid of r²SCAN with a tenth of exact exchange, with spin. DFT starts from a learned potential's guess (PET-MAD or PET-OMat) where that lies near the starting structure, and from the starting structure too where the guess goes far. A few collinear magnetic orders are tried wherever a moment survives, and the relaxation keeps the starting symmetry unless such an order lowers it. All this is at 0 K, for perfectly ordered crystals, without zero-point energy, spin–orbit coupling, a Hubbard U or long-range dispersion forces. Here r²SCAN relaxes each crystal first and searches its magnetic orders. r²SCANh then relaxes it again on a coarser k-mesh, and its energy is corrected to the usual mesh by the change that r²SCAN shows between the two. That leaves an error of about 2 meV per atom in an insulator, and up to 20 in a metal. Where both functionals give a crystal no moments and a gap of over 0.15 eV, and r²SCAN shows that the coarser mesh displaces its structure, that is corrected in the same way.", "caveats": ["In a magnetic alloy or element, r²SCANh has several states of the d orbitals, and one of lower symmetry may lie below this one. In our tests in HSE06 one did in four of eight such metals, by 0.04 to 0.21 eV per atom."]}, "notes": ["In a magnetic alloy or element, r²SCANh has several states of the d orbitals, and one of lower symmetry may lie below this one. In our tests in HSE06 one did in four of eight such metals, by 0.04 to 0.21 eV per atom.", "r²SCANh began from r²SCAN's result, and ran on a coarser k-mesh. Its energy is corrected to the usual mesh by the change that r²SCAN shows between the two, which in a metal leaves it uncertain by 5 to 20 meV per atom."], "structure": {"cell": {"a": 3.906}, "sites": [["Pd", "4a", 0, 0, 0]], "relaxed_in": "r²SCANh", "starting_structure": "a measured one from the Crystallography Open Database", "before_relaxation": {"space_group": "Fm-3m", "cell": {"a": 3.893}, "sites": [["Pd", "4a", 0, 0, 0]]}}, "values": {"volume_Å3_per_atom": 14.9, "density_g_per_cm3": 11.86, "formation_energy_eV_per_atom": 0.0, "band_gap_eV": 0.0, "magnetic_order": "ferromagnetic", "net_spin_moment_μB_per_formula_unit": 0.48, "largest_atomic_spin_moment_μB": 0.51}, "measured": ["Measured at an unlisted temperature: a = 3.890 Å (Wyckoff, Crystal Structures, volume 1, 1963; COD 9008478). The relaxed volume is 1.2% larger.", "The calculation began from the structure of COD 9009820 (Ellner, Journal of the Less Common Metals, 1981, doi:10.1016/0022-5088(81)90140-5)."], "notes_on_the_results": {"notes": ["Relaxed Pd: space group Fm-3m, 1 atom in the primitive cell, 14.90 Å³ per atom, 11.86 g/cm³", "Neighbours: Pd has 12 Pd at 2.76 Å [cuboctahedron].", "Formation energy: 0.000 eV per atom, from fcc Pd (space group Fm-3m, ferromagnetic in the lowest state that our search found in r²SCANh, unlike the real metal).", "Magnetism: ferromagnetic, with a net moment of 0.48 μB per formula unit (μ₀M = 0.378 T). The moments within atomic spheres, whose radii are about 0.4 of each atom's shortest bond and so grow with it, are Pd 0.51 μB. This order is the lowest that a search in r²SCAN found from seven collinear starts. In r²SCAN itself, the best order with opposed spins lies 11.7 meV per Pd above parallel spins.", "r²SCAN had relaxed the crystal to 14.97 Å³ per atom.", "Band gap (r²SCANh): none, so it is a metal."]}, "run_times": {"this_calculation": ["r²SCAN single point, 11 runs: from 4 s (1 atom, 8×8×8 k-mesh, spin-polarised) to 10 s (4 atoms, 1,024 k-points, spin-polarised, light settings) on 4 vCPUs, summing to 73 s.", "r²SCAN relaxation, 3 runs (1 atom): from 6 s (24×24×24 k-mesh, 6 steps) to 12 s (24×24×24 k-mesh, spin-polarised, 4 steps) on 4 vCPUs (AMD EPYC), summing to 25 s.", "r²SCANh single point, 3 runs (1 atom, 14×14×14 k-mesh): from 15 s to 33 s (spin-polarised) on 16 vCPUs, summing to 76 s.", "r²SCANh relaxation (1 atom, 14×14×14 k-mesh, spin-polarised, 4 steps): 91 s on 16 vCPUs (AMD EPYC).", "Together these used 51 vCPU-minutes."]}}